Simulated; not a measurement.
{"formula": "CsHoW2O8", "space_group": "P-3m1", "property": "band gap", "method": {"name": "HSE06, without phonons or spin–orbit coupling, but for the values that name the coupling", "program": "our DFT code"}, "notes": ["Real 4f levels can lie within the gap, and absorb light below it.", "The remaining notes are on the crystal's structure and ground state.", "Ho is calculated as trivalent, with its 4f electrons held in the core, so their moment and levels are left out. Its PAW file is pslibrary's, regenerated with an added f projector that was set by agreement with VASP.", "The ground state's values with spin–orbit coupling are our DFT code's without it, plus the changes that VASP finds in r²SCAN, since our DFT code can't add it with our PAW files that hold 4f electrons in the core."], "caution": "The crystal's structure or ground state is in some doubt; see the notes after the results.", "structure": {"cell": {"a": 6.013, "c": 8.182}, "sites": [["Cs", "1a", 0, 0, 0], ["Ho", "1b", 0, 0, 0.5], ["W", "2d", "1/3", "2/3", 0.266], ["O", "2d", "1/3", "2/3", 0.0536], ["O", "6i", 0.1704, 0.8296, 0.3356]], "relaxed_in": "r²SCAN", "starting_structure": "a calculated one from the Open Quantum Materials Database"}, "values": {"band_gap_eV": 6.21, "gap_type": "indirect", "valence_top_at": "M", "conduction_bottom_at": "Γ", "least_direct_gap_eV": 6.31, "least_direct_gap_at": "Γ", "band_gap_with_spin_orbit_eV": 6.1, "least_direct_gap_with_spin_orbit_eV": 6.19}, "ground_state": {"method": "r²SCAN", "program": "our DFT code", "energy_above_hull_meV_per_atom": 14, "band_gap_eV": 5.13, "band_gap_with_spin_orbit_eV": 5.02, "magnetic_order_without_4f_moments": "none"}, "notes_on_the_results": {"notes": ["The gap with spin–orbit coupling is HSE06's, less the 0.11 eV that the coupling takes from the gap in VASP's r²SCAN on this structure. That is only an estimate, and may be too wide, since VASP's band edges weren't searched for. The least direct gap with it is estimated in the same way. The coupling can't be added in our DFT code, since our PAW files with 4f electrons in the core are only scalar-relativistic.", "The remaining notes are on the crystal's structure and ground state.", "Another structure of this formula, one from the Materials Project in space group C2/c, lies 13 meV per atom below the crystal.", "The ground state's band edges weren't searched for again with spin–orbit coupling, so its gap with that may be too wide."], "on_the_method": {"known_error": "In our tests on 35 oxides of early transition metals to which it gave over 4 eV, HSE06's gap was always wider than the measured one, mostly an edge of absorption, by 1.0 eV on average."}}, "run_times": {"this_property": ["Our DFT code, HSE06 single point with band energies (12 atoms, 18 k-points, bands at 3 k-points): 41 s on 16 vCPUs (Intel Xeon)."]}}